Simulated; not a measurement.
{"formula": "C12H8IN3", "space_group": "P-1", "property": "band gap", "method": {"name": "HSE06, without phonons or spin–orbit coupling, but for the values that name the coupling", "program": "dft", "known_error": ""}, "notes": ["HSE06's band edges were sought on its k-mesh, at points where the ground state's bands lie at or near their edges, and where its own levels pointed to a narrower gap. So a place that symmetry doesn't fix is usually taken from those bands, and is only rough.", "The change that spin–orbit coupling makes to the gap is from HSE06 made self-consistent with it.", "Coordinates of k are in the reciprocal axes of the conventional cell.", "The remaining notes are on the crystal's structure and ground state.", "r²SCAN makes azides too stable beside N₂. So an azide can seem stable though the real one would release energy by giving off N₂."], "structure": {"cell": {"a": 7.362, "b": 8.702, "c": 9.807, "alpha": 113.2, "beta": 91.96, "gamma": 111.58}, "sites": [["C", "2i", 0.1634, 0.3512, 0.2681], ["C", "2i", 0.1775, 0.2686, 0.1182], ["C", "2i", 0.1868, 0.5333, 0.335], ["C", "2i", 0.2115, 0.1156, 0.7846], ["C", "2i", 0.2155, 0.3673, 0.0313], ["C", "2i", 0.227, 0.6356, 0.2519], ["C", "2i", 0.2308, 0.2945, 0.8728], ["C", "2i", 0.2301, 0.0614, 0.6347], ["C", "2i", 0.2408, 0.5505, 0.1028], ["C", "2i", 0.2703, 0.4131, 0.8036], ["C", "2i", 0.2674, 0.1829, 0.569], ["C", "2i", 0.2887, 0.362, 0.654], ["H", "2i", 0.1325, 0.2718, 0.3331], ["H", "2i", 0.1602, 0.1272, 0.0693], ["H", "2i", 0.1776, 0.5972, 0.4529], ["H", "2i", 0.1829, 0.0189, 0.8334], ["H", "2i", 0.2155, 0.9224, 0.5687], ["H", "2i", 0.2463, 0.7774, 0.3011], ["H", "2i", 0.2794, 0.1372, 0.451], ["H", "2i", 0.3208, 0.4598, 0.6062], ["N", "2i", 0.3097, 0.9827, 0.1926], ["N", "2i", 0.3697, 0.774, 0.7212], ["N", "2i", 0.4706, 0.1037, 0.2353], ["I", "2i", 0.2962, 0.6767, 0.9539]], "relaxed_in": "r²SCAN+rVV10", "starting_structure": "a measured one from the Crystallography Open Database"}, "values": {"band_gap_eV": 3.77, "gap_type": "indirect", "valence_top_at": "zone-boundary point k = (0, 0, 0.5)", "conduction_bottom_at": "zone-boundary point k = (0.5, −0.5, 0.5)", "least_direct_gap_eV": 3.83, "least_direct_gap_at": "near k = (0.39, −0.2, 0.46)", "band_gap_with_spin_orbit_eV": 3.76, "least_direct_gap_with_spin_orbit_eV": 3.82}, "ground_state": {"method": "r²SCAN+rVV10", "program": "dft", "energy_above_hull_meV_per_atom": 405, "band_gap_eV": 3.01, "band_gap_with_spin_orbit_eV": 3.0, "magnetic_order": "none"}, "run_times": {"this_property": ["HSE06 single point with band energies, 2 runs (48 atoms): 50 s (8 k-points, bands at 3 k-points) and 52 s (12 k-points, bands at 8 k-points) on 16 vCPUs (Intel Xeon).", "HSE06+SOC single point with band energies (48 atoms, 8 k-points, bands at 3 k-points): 2.2 min on 32 vCPUs (Intel Xeon).", "Together these used 97 vCPU-minutes."]}}